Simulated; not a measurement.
{"formula": "MgMnF4", "space_group": "P2_1/c", "property": "infrared spectrum", "method": {"name": "r²SCAN+U (U = 1.7 eV on Mn), from the harmonic vibrations at Γ and the Born charges, with those charges from Berry phases, and with the electronic permittivity in HSE06", "program": "dft", "known_error": "In our tests of r²SCAN on 200 measured infrared and Raman lines of 41 crystals, half of the frequencies were within 1.6% and nine in ten within 7%, soft ones worst, but no intensity was compared with a measurement; none of those tests was on a magnet."}, "notes": ["In our tests HSE06's electronic permittivity was 5% below the measured one in MnO, and 7 to 25% below PBEsol+U's in four oxides.", "By symmetry, the optical modes are 6Ag + 6Bg, seen in Raman spectra alone; and 11Au + 10Bu, seen in infrared spectra alone.", "Only a few kinds of bond are examined in naming a mode's motion, so it may also stretch others.", "The lines are at their harmonic, transverse frequencies. Stability away from Γ wasn't calculated. Intensities are areas, averaged over directions and for a mole of the formula as it's written. A relative one has the largest as 100, and is null where symmetry forbids the line. Brackets give the direction of the field that is absorbed. Only the main shares of the kinetic energy are given.", "The remaining notes are on the crystal's structure and ground state.", "In our tests on five chlorides and bromides, the gap in r²SCAN with a U was up to 1.5 eV too narrow. We have tested no fluoride, whose gap may be several eV too narrow.", "r²SCAN+U can choose the wrong magnetic order, or give one to a crystal that really has none."], "caution": "Some of these results are doubtful; see the notes after them.", "values": {"infrared_active_lines": 21, "strongest_line_cm-1": 294, "its_intensity_km_per_mol": 229, "total_intensity_km_per_mol": 1568, "highest_polar_longitudinal_frequency_cm-1": 586, "lines": [{"frequency_cm-1": 70, "symmetry": "Ag", "relative_intensity": null, "raman_active": true, "kinetic_energy": "F 100%"}, {"frequency_cm-1": 113, "symmetry": "Au (∥ b)", "relative_intensity": 3, "raman_active": false, "kinetic_energy": "Mn 57%, F 34%"}, {"frequency_cm-1": 116, "symmetry": "Bu (⊥ b)", "relative_intensity": 8, "raman_active": false, "kinetic_energy": "Mn 45%, F 42%"}, {"frequency_cm-1": 140, "symmetry": "Au (∥ b)", "relative_intensity": 0, "raman_active": false, "kinetic_energy": "Mn 49%, F 41%"}, {"frequency_cm-1": 154, "symmetry": "Bu (⊥ b)", "relative_intensity": 21, "raman_active": false, "kinetic_energy": "F 85%"}, {"frequency_cm-1": 157, "symmetry": "Au (∥ b)", "relative_intensity": 27, "raman_active": false, "kinetic_energy": "F 64%, Mn 34%"}, {"frequency_cm-1": 172, "symmetry": "Bg", "relative_intensity": null, "raman_active": true, "kinetic_energy": "F 100%"}, {"frequency_cm-1": 176, "symmetry": "Ag", "relative_intensity": null, "raman_active": true, "kinetic_energy": "F 100%"}, {"frequency_cm-1": 179, "symmetry": "Bu (⊥ b)", "relative_intensity": 2, "raman_active": false, "kinetic_energy": "Mn 66%, F 19%"}, {"frequency_cm-1": 190, "symmetry": "Au (∥ b)", "relative_intensity": 3, "raman_active": false, "kinetic_energy": "F 46%, Mn 37%, Mg 17%"}, {"frequency_cm-1": 232, "symmetry": "Bu (⊥ b)", "relative_intensity": 39, "raman_active": false, "kinetic_energy": "F 61%, Mg 29%"}, {"frequency_cm-1": 236, "symmetry": "Au (∥ b)", "relative_intensity": 28, "raman_active": false, "kinetic_energy": "F 52%, Mg 45%"}, {"frequency_cm-1": 256, "symmetry": "Bg", "relative_intensity": null, "raman_active": true, "kinetic_energy": "F 100%"}, {"frequency_cm-1": 263, "symmetry": "Ag", "relative_intensity": null, "raman_active": true, "kinetic_energy": "F 100%", "motion": "stretches Mn–F"}, {"frequency_cm-1": 268, "symmetry": "Bg", "relative_intensity": null, "raman_active": true, "kinetic_energy": "F 100%"}, {"frequency_cm-1": 294, "symmetry": "Bu (⊥ b)", "relative_intensity": 100, "raman_active": false, "kinetic_energy": "F 53%, Mn 36%", "motion": "stretches Mn–F"}, {"frequency_cm-1": 304, "symmetry": "Ag", "relative_intensity": null, "raman_active": true, "kinetic_energy": "F 100%", "motion": "stretches Mg–F and Mn–F"}, {"frequency_cm-1": 312, "symmetry": "Bg", "relative_intensity": null, "raman_active": true, "kinetic_energy": "F 100%", "motion": "stretches Mg–F and Mn–F"}, {"frequency_cm-1": 316, "symmetry": "Au (∥ b)", "relative_intensity": 0, "raman_active": false, "kinetic_energy": "F 73%, Mn 20%", "motion": "stretches Mn–F"}, {"frequency_cm-1": 335, "symmetry": "Au (∥ b)", "relative_intensity": 10, "raman_active": false, "kinetic_energy": "F 46%, Mn 35%, Mg 19%", "motion": "stretches Mn–F"}, {"frequency_cm-1": 340, "symmetry": "Bu (⊥ b)", "relative_intensity": 41, "raman_active": false, "kinetic_energy": "F 62%, Mn 25%", "motion": "stretches Mn–F"}, {"frequency_cm-1": 356, "symmetry": "Bu (⊥ b)", "relative_intensity": 51, "raman_active": false, "kinetic_energy": "Mg 58%, F 24%, Mn 18%", "motion": "stretches Mn–F and Mg–F"}, {"frequency_cm-1": 368, "symmetry": "Au (∥ b)", "relative_intensity": 28, "raman_active": false, "kinetic_energy": "Mg 47%, F 35%, Mn 18%", "motion": "stretches Mn–F and Mg–F"}, {"frequency_cm-1": 369, "symmetry": "Ag", "relative_intensity": null, "raman_active": true, "kinetic_energy": "F 100%", "motion": "stretches Mn–F and Mg–F"}, {"frequency_cm-1": 407, "symmetry": "Bg", "relative_intensity": null, "raman_active": true, "kinetic_energy": "F 100%"}, {"frequency_cm-1": 410, "symmetry": "Au (∥ b)", "relative_intensity": 75, "raman_active": false, "kinetic_energy": "Mg 47%, F 46%", "motion": "stretches Mg–F"}, {"frequency_cm-1": 415, "symmetry": "Ag", "relative_intensity": null, "raman_active": true, "kinetic_energy": "F 100%", "motion": "stretches Mn–F and Mg–F"}, {"frequency_cm-1": 415, "symmetry": "Bu (⊥ b)", "relative_intensity": 68, "raman_active": false, "kinetic_energy": "F 45%, Mg 45%", "motion": "stretches Mg–F"}, {"frequency_cm-1": 431, "symmetry": "Bu (⊥ b)", "relative_intensity": 87, "raman_active": false, "kinetic_energy": "F 51%, Mg 47%", "motion": "stretches Mg–F"}, {"frequency_cm-1": 435, "symmetry": "Au (∥ b)", "relative_intensity": 34, "raman_active": false, "kinetic_energy": "F 53%, Mg 45%", "motion": "stretches Mg–F"}, {"frequency_cm-1": 475, "symmetry": "Au (∥ b)", "relative_intensity": 11, "raman_active": false, "kinetic_energy": "F 63%, Mg 34%", "motion": "stretches Mg–F"}, {"frequency_cm-1": 476, "symmetry": "Bu (⊥ b)", "relative_intensity": 48, "raman_active": false, "kinetic_energy": "F 60%, Mg 37%", "motion": "stretches Mg–F"}, {"frequency_cm-1": 496, "symmetry": "Bg", "relative_intensity": null, "raman_active": true, "kinetic_energy": "F 100%", "motion": "stretches Mn–F and Mg–F"}]}, "structure": {"cell": {"a": 5.688, "b": 4.787, "c": 5.672, "beta": 111.6}, "sites": [["Mg", "2a", 0, 0, 0], ["Mn", "2d", 0.5, 0, 0.5], ["F", "4e", 0.1367, 0.2054, 0.3331], ["F", "4e", 0.3374, 0.6767, 0.6328]], "relaxed_in": "r²SCAN+U (U = 1.7 eV on Mn)", "starting_structure": "a calculated one from the Alexandria database"}, "ground_state": {"method": "r²SCAN+U", "program": "dft", "energy_above_hull_meV_per_atom": 7, "magnetic_order": "antiferromagnetic"}, "notes_on_the_results": {"notes": ["The second strongest line, at 431 cm⁻¹, is 87% as strong as the strongest, so a small error could make them change places.", "The Born charges, as means over directions and each element's atoms, are 2.06 for Mg, 2.29 for Mn and −1.09 for F. A line's dipole needn't follow from the mean Born charges, since their principal values run from −1.48 to −0.73 for F."]}, "run_times": {"this_property": ["r²SCAN+U finite-difference Γ-point phonons with their ground state (24 atoms, 36 k-points, spin-polarised): 2.1 min on 16 vCPUs (AMD EPYC).", "r²SCAN+U single point with Berry-phase polarisation, 19 runs (24 atoms, 60 k-points, spin-polarised): 12 to 74 s each on 16 vCPUs, summing to 7.3 min.", "HSE06 single point (24 atoms, 8 k-points, spin-polarised): 17 s on 16 vCPUs (AMD EPYC).", "HSE06 DFPT permittivity and Born charges with their ground state (24 atoms, 8 k-points, further k-points of its own for the field's response, spin-polarised): 3.2 min on 16 vCPUs (AMD EPYC).", "Together these used 3.4 vCPU-hours."]}}